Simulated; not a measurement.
{"formula": "EuTe", "space_group": "Fm-3m", "property": "the optical frequencies, with the atoms that move in each", "method": {"name": "lattice dynamics at Γ, starting from the crystal as relaxed in optB86b-vdW", "program": "VASP 6.6.1", "run_in": "optB86b-vdW", "as_run": ["VASP calculated the vibrations at Γ from displacements in optB86b-vdW, for the relaxed crystal, in its magnetic order."], "in_general": "The harmonic frequencies at the zone centre of the primitive cell are calculated in the ground state's own method and magnetic order, for a metal or an insulator. They leave out the longitudinal shift, anharmonicity and the rest of the zone, so they can't show that a crystal is stable. Against 15 or more crystals' measurements, r²SCAN's and HSE06's highest frequency was typically 2 or 3% off, more if soft. Our DFT code gives the force constants, or VASP the forces on displaced atoms, from which our own scripts take them. The scripts impose the crystal's symmetry and the acoustic sum rule, and find the modes.", "caveats": ["The ground state's runs didn't search the filling of the open d or f shell, so a state of lower energy, perhaps with a gap, may have been missed."]}, "notes": ["VASP calculated the vibrations at Γ from displacements in optB86b-vdW, for the relaxed crystal, in its magnetic order."], "structure": {"cell": {"a": 6.455}, "sites": [["Eu", "4a", 0, 0, 0], ["Te", "4b", 0.5, 0.5, 0.5]], "relaxed_in": "optB86b-vdW", "starting_structure": "a measured one from the Crystallography Open Database"}, "values": {"lowest_optical_vibration_at_Γ_in_cm⁻¹": 120, "highest_vibration_at_Γ_without_the_longitudinal_shift_in_cm⁻¹": 120}, "notes_on_the_results": {"notes": ["Optical vibrations at Γ in cm⁻¹: 120 (×3). Its kinetic energy is 54% Te and 46% Eu.", "Each element's frequency in cm⁻¹, if one of its atoms moved in every primitive cell, all in step, with the other atoms held, as a root mean square over sites and directions: Eu 81 and Te 88. The root mean square of all the frequencies at Γ, with the three acoustic ones as zero, is 85 cm⁻¹."]}, "run_times": {"this_calculation": ["VASP, optB86b-vdW forces in one displaced cell for Γ phonons, 2 runs (2 atoms, 15×15×15 k-mesh, spin-polarised): 3.9 to 5.6 min each on 16 vCPUs (Intel Xeon)."]}}